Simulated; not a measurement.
{"formula": "BaZnSn", "space_group": "P-6m2", "property": "Bader charges", "method": {"name": "r²SCAN, with Bader's analysis of the density", "program": "our DFT code", "known_error": "In our tests on over 100 crystals, our DFT code's and VASP's mean charges of an element differed by 0.01 e in the median, and by about 0.3 e at most, in perchlorates, where our DFT code's match a calculation with all the electrons."}, "notes": ["A Bader charge is not an oxidation state: in a salt it's usually smaller, and in an alloy it also counts how the atoms share the space.", "Our own script averages the atoms' charges, and gives any maximum of the density on a bond between two like atoms of a non-metal or metalloid to those atoms.", "Electrons between the atoms, as in an electride, count as an atom's unless the density has a maximum there.", "The values leave out spin–orbit coupling."], "structure": {"cell": {"a": 4.656, "c": 5.064}, "sites": [["Ba", "1a", 0, 0, 0], ["Zn", "1d", "1/3", "2/3", 0.5], ["Sn", "1f", "2/3", "1/3", 0.5]], "relaxed_in": "r²SCAN", "starting_structure": "a calculated one from the Alexandria database"}, "values": {"mean_charges_e": {"Ba": 1.27, "Zn": -0.26, "Sn": -1.02}, "mean_basin_volumes_Å3": {"Ba": 30.5, "Zn": 24.9, "Sn": 39.7}}, "ground_state": {"method": "r²SCAN", "program": "our DFT code", "energy_above_hull_meV_per_atom": 13, "magnetic_order": "none"}, "notes_on_the_results": {"notes": ["The remaining notes are on the crystal's structure and ground state.", "The crystal lies 13 meV per atom above another structure of this formula, a measured one (COD 1527804) in space group P6_3/mmc."]}, "run_times": {"this_property": ["Our DFT code, r²SCAN single point with Bader charges (3 atoms, 2,548 k-points): 19 s on 4 vCPUs (Intel Xeon)."]}}